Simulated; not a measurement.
{"formula": "BaAu2P4", "space_group": "Fddd", "property": "elastic stiffness", "method": {"name": "r²SCAN, from the stresses under strains of about 1% with the atoms relaxed, at 0 K", "program": "dft", "known_error": "In our tests of r²SCAN on semiconductors and insulators without moments, the bulk modulus was typically 6% from the measured one (167 crystals), and the shear modulus 4%, mostly too high (57)."}, "notes": ["The constants are the independent ones, in Voigt's notation, with x along a and y in the plane of a and b.", "The first three moduli are a polycrystal's, as Hill's means of Reuss's and Voigt's bounds, and they give the sound speeds and the Debye temperature. The hydrostatic bulk modulus is a single crystal's, in the limit of zero pressure. The minimum conductivity is Cahill's estimate of what vibrations alone would carry in the same solid fully disordered, at high temperature, and isn't the crystal's.", "An elastically stable crystal can still have unstable vibrations.", "The values leave out spin–orbit coupling."], "caution": "Some of these results are doubtful; see the notes after them.", "values": {"bulk_modulus_GPa": 45.8, "shear_modulus_GPa": 15.8, "young_modulus_GPa": 42.4, "poisson_ratio": 0.35, "elastically_stable": true, "elastic_constants_GPa": {"C11": 105, "C12": 67.3, "C13": 32.2, "C22": 74.5, "C23": 22.3, "C33": 48.3, "C44": 4.6, "C55": 10.4, "C66": 55.1}, "density_g_per_cm3": 6.67, "hydrostatic_bulk_modulus_GPa": 39.2, "bulk_modulus_bounds_GPa": [39.2, 52.4], "shear_modulus_bounds_GPa": [10.4, 21.1], "universal_anisotropy_index": 5.5, "bulk_over_shear_modulus": 2.91, "young_moduli_along_x_y_z_GPa": [41.0, 31.4, 38.4], "linear_compressibilities_along_x_y_z_per_TPa": [-2.59, 10.5, 17.6], "longitudinal_sound_speed_km_per_s": 3.17, "transverse_sound_speed_km_per_s": 1.54, "mean_sound_speed_km_per_s": 1.73, "debye_temperature_K": 180, "minimum_lattice_thermal_conductivity_W_per_m_K": 0.43}, "structure": {"origin_choice": 2, "cell": {"a": 6.456, "b": 9.061, "c": 22.313}, "sites": [["Ba", "8a", 0.125, 0.125, 0.125], ["Au", "16g", 0.125, 0.125, 0.2892], ["P", "32h", 0.0638, 0.0116, 0.546]], "relaxed_in": "r²SCAN", "starting_structure": "a measured one from the Crystallography Open Database"}, "ground_state": {"method": "r²SCAN", "program": "dft", "energy_above_hull_meV_per_atom": 0, "magnetic_order": "none"}, "notes_on_the_results": {"notes": ["The crystal is so anisotropic that its polycrystal's shear modulus, and what follows from that, is only a rough guide.", "The remaining notes are on the crystal's structure and ground state.", "In r²SCAN, a gap as narrow as this crystal's is often half the real one, or less."]}, "run_times": {"this_property": ["r²SCAN relaxation in a fixed cell for the elastic constants, 7 runs (14 atoms, 189 k-points): from 10 s (2 steps) to 35 s (5 steps) on 16 vCPUs, summing to 2.7 min."]}}